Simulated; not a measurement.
{"formula": "DyNiAl", "space_group": "P-62m", "property": "relaxed structure and formation energy", "method": {"name": "r²SCAN", "program": "our DFT code", "known_error": "On compounds of trivalent lanthanides with 4f in the core in our tests, it missed measured volumes by 1.5% and five formation enthalpies by 0.1 eV per atom on average. Its competing phases and elements may have used one too. Put on one zero, their energies agreed within 0.13 meV per atom in nine of ten, but about one magnetic run in fifty ended in another state."}, "notes": ["A learned potential took the relaxation's first steps, and DFT finished it. No distortion of lower symmetry was looked for, except any that an order of spins or orbitals brings, so the crystal may be unstable against one.", "The hull is built from a list of measured and predicted phases of these elements, in the same method. Most of those were relaxed by a learned potential and then loosely by DFT, which in a few left the potential's cell as it was.", "The states at the Fermi level are averaged over about 0.1 eV.", "A label such as Ni1 counts that element's sites, in the structure's order.", "The formation energy is relative to hcp Dy (taken without spin, though weak 5d moments would lower it by about 20 meV per atom), ferromagnetic fcc Ni and fcc Al.", "A real form can lie above another if it is made at high pressure or temperature. DFT can also misrank two forms, as r²SCAN puts rutile above anatase, and hcp Co above bcc.", "Dy is calculated as trivalent, with its 4f electrons held in the core, so their moment and levels are left out. Its PAW file is pslibrary's, regenerated with an added f projector that was set by agreement with VASP.", "Holding 4f in the core leaves false steps in formation energy from one lanthanide to the next. The energy above the hull mostly cancels these steps. A frozen 4f shell overstates the lanthanides' contraction. In our r²SCAN tests against measured cells, insulators' volumes were typically 2% too large with Pr or Nd and 1 to 2% too small with Dy to Tm, against 0.5% too large with Y, La or Lu."], "values": {"formation_energy_eV_per_atom": -0.62, "energy_above_hull_meV_per_atom": 7, "band_gap_eV": 0.0, "states_at_fermi_level_per_eV_per_atom": 0.78, "unenhanced_sommerfeld_coefficient_mJ_per_K2_per_mol_of_atoms": 1.83, "density_g_per_cm3": 7.72, "volume_Å3_per_atom": 17.8, "magnetic_order_without_4f_moments": "none", "dimensions_of_bonding": 3, "is_polar": false, "nearest_neighbours_Å": {"Ni–Al": 2.52, "Dy–Ni": 2.84}, "neighbours": {"Dy": "5 Ni (4 at 2.84 and 1 at 2.88 Å), 6 Al (2 at 3.09 and 4 at 3.17 Å) and 4 Dy at 3.58 Å", "Ni1": "6 Al at 2.52 Å and 3 Dy at 2.88 Å", "Ni2": "3 Al at 2.71 Å and 6 Dy at 2.84 Å", "Al": "4 Ni (2 at 2.52 and 2 at 2.71 Å), 2 Al at 2.79 Å and 6 Dy (2 at 3.09 and 4 at 3.17 Å)"}, "shortest_distances_of_other_pairs_Å": {"Ni–Ni": 3.89}, "lowest_mixture_of_other_formulas": [{"formula": "Dy2Ni2Al", "space_group": "Immm", "share_of_atoms": 0.556, "formation_energy_eV_per_atom": -0.556, "structure_is_from": "the Materials Project"}, {"formula": "DyNiAl2", "space_group": "Cmcm", "share_of_atoms": 0.444, "formation_energy_eV_per_atom": -0.687, "structure_is_from": "the Materials Project"}], "energy_above_that_mixture_meV_per_atom": -5}, "structure": {"cell": {"a": 6.895, "c": 3.891}, "sites": [["Dy", "3f", 0.4178, 0, 0], ["Ni", "1a", 0, 0, 0], ["Ni", "2d", "1/3", "2/3", 0.5], ["Al", "3g", 0.7668, 0, 0.5]], "relaxed_in": "r²SCAN", "before_relaxation": {"source": "a calculated one from the Materials Project", "space_group": "P-62m", "cell": {"a": 6.91, "c": 3.877}, "sites": [["Dy", "3f", 0.4177, 0, 0], ["Ni", "1a", 0, 0, 0], ["Ni", "2d", "1/3", "2/3", 0.5], ["Al", "3g", 0.7669, 0, 0.5]]}}, "measured": ["The measured Curie temperature of its Dy atoms is 31 K, antiferromagnetic below 15 K, by neutron diffraction and magnetic susceptibility, on a powder (Ehlers and Maletta, Zeitschrift für Physik B, 1997). The calculation holds the 4f electrons of Dy in the core, and so leaves out their moments."], "notes_on_the_results": {"notes": ["The crystal lies 7 meV per atom above another structure of this formula, one built by analogy with a form of DyNiGa, in space group Pnma. That structure has a formation energy of −0.627 eV per atom and 17.8 Å³ per atom, and is listed with 12 atoms in its primitive cell. On its own mesh of k-points, that structure's gap is zero in r²SCAN.", "The relaxed crystal is itself among the listed phases, one from the Materials Project, and the Materials Project or the COD lists a sample in its space group.", "No lower state came from starting with parallel or opposed spins."]}, "run_times": {"relaxation_and_ground_state": ["The learned potential PET-OMat, first guess at the structure, which DFT may not use (9 atoms): 9 s on 4 vCPUs (AMD EPYC).", "Our DFT code, r²SCAN single point, 12 runs: from 7 s (9 atoms, 225 k-points, spin-polarised, light settings) to 69 s (18 atoms, 162 k-points, spin-polarised, light settings) on 4 vCPUs, summing to 4.6 min.", "Our DFT code, r²SCAN single point (18 atoms, 5×5×5 k-mesh, spin-polarised, light settings): 17 s on 16 vCPUs (AMD EPYC).", "Our DFT code, r²SCAN relaxation (9 atoms, 270 k-points, 21 steps): 76 s on 4 vCPUs (AMD EPYC).", "Our DFT code, r²SCAN single point with band energies (9 atoms, 360 k-points, bands at 144 k-points): 14 s on 4 vCPUs (AMD EPYC 9R45).", "Together these used 30 vCPU-minutes."]}}